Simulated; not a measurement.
{"formula": "RbLiAg2Te2", "space_group": "C2/m", "property": "relaxed structure and formation energy", "method": {"name": "r²SCAN+rVV10", "program": "dft"}, "notes": ["A learned potential took the relaxation's first steps, and DFT finished it. No distortion of lower symmetry was looked for, except any that an order of spins or orbitals brings, so the crystal may be unstable against one.", "The values with spin–orbit coupling rest on a further run, with no atom moved. All the others leave it out.", "The hull is built from a list of measured and predicted phases of these elements, in the same method. Most of those were relaxed by a learned potential and then loosely by DFT, which in a few left the potential's cell as it was.", "In our tests the cohesive energies of 22 transition metals missed by 0.4 eV per atom on average, and a compound carries its elements' errors in proportion.", "A label such as Ag1 counts that element's sites, in the structure's order.", "The formation energy is relative to bcc Rb, bcc Li, fcc Ag and trigonal Te.", "Our list of phases has no other structure of this formula, so none was compared.", "r²SCAN+rVV10 puts Cu's and Ag's filled d levels too high, so such a compound's gap is typically 0.6 to 1.1 eV too narrow, and can close."], "values": {"formation_energy_eV_per_atom": -0.696, "energy_above_hull_meV_per_atom": 11, "cohesive_energy_eV_per_atom": 3.0, "band_gap_eV": 0.82, "gap_is_direct": false, "least_direct_gap_eV": 0.91, "density_g_per_cm3": 5.57, "volume_Å3_per_atom": 28.0, "magnetic_order": "none", "formation_energy_with_spin_orbit_eV_per_atom": -0.691, "band_gap_with_spin_orbit_eV": 0.8, "least_direct_gap_with_spin_orbit_eV": 0.86, "dimensions_of_bonding": 3, "is_polar": false, "nearest_neighbours_Å": {"Li–Ag": 2.74, "Ag–Te": 2.76, "Li–Te": 2.8, "Rb–Te": 3.66}, "neighbours": {"Rb": "7 Te at 3.66 to 3.87 Å", "Li": "3 Ag (1 at 2.74 and 2 at 3.13 Å), 4 Te (2 at 2.80 and 2 at 3.00 Å) and 2 Li at 3.11 Å [LiTe₄ tetrahedron, angles 98 to 115°]", "Ag1": "3 Te (2 at 2.78 and 1 at 2.84 Å), 5 Ag (3 at 2.95 and 2 at 3.21 Å) and 2 Li at 3.13 Å", "Ag2": "1 Li at 2.74 Å, 3 Te (1 at 2.76 and 2 at 2.95 Å) and 5 Ag (2 at 2.95, 1 at 2.97 and 2 at 3.21 Å) [1 more Te at 3.49 Å]", "Te1": "3 Li (1 at 2.80 and 2 at 3.00 Å), 3 Ag (1 at 2.84 and 2 at 2.95 Å) and 3 Rb (2 at 3.74 and 1 at 3.87 Å)", "Te2": "3 Ag (1 at 2.76 and 2 at 2.78 Å), 1 Li at 2.80 Å and 4 Rb (2 at 3.66 and 2 at 3.81 Å) [TeAg₃LiRb₄ square antiprism]"}, "lowest_mixture_of_other_formulas": [{"formula": "RbAg3Te2", "space_group": "C2/m", "share_of_atoms": 0.5, "formation_energy_eV_per_atom": -0.451, "structure_is_from": "the Materials Project"}, {"formula": "Li2Te", "space_group": "Fm-3m", "share_of_atoms": 0.25, "formation_energy_eV_per_atom": -1.178, "structure_is_from": "the Materials Project"}, {"formula": "RbAgTe", "space_group": "P6_3/mmc", "share_of_atoms": 0.25, "formation_energy_eV_per_atom": -0.747, "structure_is_from": "OQMD"}], "energy_above_that_mixture_meV_per_atom": 11}, "structure": {"cell": {"a": 17.419, "b": 4.536, "c": 9.253, "beta": 113.21}, "sites": [["Rb", "4i", 0.1373, 0, 0.0382], ["Li", "4i", 0.3161, 0, 0.5396], ["Ag", "4i", 0.052, 0, 0.4072], ["Ag", "4i", 0.4153, 0, 0.3724], ["Te", "4i", 0.2014, 0, 0.6829], ["Te", "4i", 0.4765, 0, 0.7801]], "relaxed_in": "r²SCAN+rVV10", "before_relaxation": {"source": "a calculated one, made by putting other elements into a structure from the Materials Project or the Crystallography Open Database and relaxing it with the learned potential PET-OMat", "space_group": "C2/m", "cell": {"a": 17.651, "b": 4.625, "c": 9.365, "beta": 112.79}, "sites": [["Rb", "4i", 0.1361, 0, 0.0364], ["Li", "4i", 0.3174, 0, 0.5421], ["Ag", "4i", 0.0553, 0, 0.4054], ["Ag", "4i", 0.4141, 0, 0.3726], ["Te", "4i", 0.2004, 0, 0.6794], ["Te", "4i", 0.4774, 0, 0.7781]]}}, "notes_on_the_results": {"notes": ["Through its 4 Te, Li shares edges with 2 Li and 3 Ag, and corners with 2 Li (Li–Te–Li 98°) and 6 Ag. Through its 3 Te, Ag1 shares edges with 2 Li, and corners with 1 Li and 6 Ag (Ag–Te–Ag 61 to 109°). Through its 3 Te, Ag2 shares an edge with 1 Li, and corners with 5 Li and 6 Ag (Ag–Te–Ag 61 to 100°). That count leaves out Rb.", "No moments survive from a start with parallel spins.", "The band gap is indirect, from a point near k = (0.67, 0, −0.33) to Γ. At their nearest, the two edges' k-points lie 0.28 Å⁻¹ apart. The least direct gap lies at Γ. Here k is in the reciprocal axes of the conventional cell."], "on_the_method": {"known_error": "On compounds with a large volume per atom in our tests, it missed measured formation enthalpies by 0.06 eV per atom and volumes by 1.7% on average. Its competing phases and elements may have used any of our builds. Put on one zero, their energies agreed within 0.13 meV per atom in nine of ten, but about one magnetic run in fifty ended in another state."}}, "run_times": {"relaxation_and_ground_state": ["The learned potential PET-MAD, first guess at the structure, which DFT may not use (12 atoms): 22 s on 4 vCPUs (AMD EPYC).", "r²SCAN+rVV10 single point, 2 runs (12 atoms, 36 k-points): 7 s and 22 s (spin-polarised) on 4 vCPUs (Intel Xeon).", "r²SCAN+rVV10 single point, 2 runs (12 atoms): 8 s (128 k-points) and 8 s (108 k-points) on 16 vCPUs (Intel Xeon).", "r²SCAN+rVV10 relaxation (12 atoms, 60 k-points, 6 steps): 24 s on 16 vCPUs (Intel Xeon).", "r²SCAN+rVV10 single point with band energies, 2 runs (12 atoms, 80 k-points): 10 s (bands at 22 k-points) and 19 s (bands at 113 k-points) on 16 vCPUs (Intel Xeon).", "r²SCAN+rVV10+SOC single point with band energies (12 atoms, 36 k-points, bands at 13 k-points): 23 s on 16 vCPUs (Intel Xeon).", "Together these used 28 vCPU-minutes."]}}